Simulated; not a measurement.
{"formula": "Ti2Pd2SnGe", "space_group": "Pm", "property": "band gap", "method": {"name": "HSE06, without phonons or spin–orbit coupling, but for the values that name the coupling", "program": "dft", "known_error": "In our tests on nine compounds of Pd, Pt or Ir without moments, none an oxide, fluoride or chloride, HSE06 missed the measured gap by 0.3 eV on average, either way."}, "notes": ["The change that spin–orbit coupling makes to the gap is from HSE06 made self-consistent with it."], "values": {"band_gap_eV": 0.82, "gap_type": "direct", "valence_top_at": "Γ", "conduction_bottom_at": "Γ", "least_direct_gap_eV": 0.82, "band_gap_with_spin_orbit_eV": 0.79, "least_direct_gap_with_spin_orbit_eV": 0.79}, "structure": {"cell": {"a": 10.472, "b": 4.273, "c": 10.484, "beta": 109.5}, "sites": [["Ti", "1a", 0, 0, 0], ["Ti", "1a", 0.2423, 0, 0.7519], ["Ti", "1a", 0.4917, 0, 0.4865], ["Ti", "1a", 0.7481, 0, 0.2466], ["Ti", "1b", 0.1191, 0.5, 0.3636], ["Ti", "1b", 0.368, 0.5, 0.1218], ["Ti", "1b", 0.627, 0.5, 0.877], ["Ti", "1b", 0.8674, 0.5, 0.6207], ["Pd", "1a", 0.2411, 0, 0.9985], ["Pd", "1a", 0.4961, 0, 0.7466], ["Pd", "1a", 0.7373, 0, 0.4885], ["Pd", "1a", 0.9967, 0, 0.2406], ["Pd", "1b", 0.1187, 0.5, 0.6292], ["Pd", "1b", 0.3677, 0.5, 0.3621], ["Pd", "1b", 0.6287, 0.5, 0.1292], ["Pd", "1b", 0.8792, 0.5, 0.8793], ["Sn", "1a", 0.4962, 0, 0.9986], ["Sn", "1a", 0.7473, 0, 0.7461], ["Sn", "1a", 0.9949, 0, 0.495], ["Sn", "1b", 0.3686, 0.5, 0.6185], ["Ge", "1a", 0.2448, 0, 0.2452], ["Ge", "1b", 0.1217, 0.5, 0.8743], ["Ge", "1b", 0.6186, 0.5, 0.3699], ["Ge", "1b", 0.8725, 0.5, 0.1224]], "relaxed_in": "r²SCAN", "starting_structure": "a calculated one from the Open Quantum Materials Database"}, "ground_state": {"method": "r²SCAN", "program": "dft", "energy_above_hull_meV_per_atom": 47, "band_gap_eV": 0.62, "band_gap_with_spin_orbit_eV": 0.59, "magnetic_order": "none"}, "run_times": {"this_property": ["HSE06 single point with band energies (24 atoms, 48 k-points, bands at 4 k-points): 1.7 min on 32 vCPUs (Intel Xeon).", "HSE06 single point (24 atoms, 12 k-points): 89 s on 16 vCPUs (Intel Xeon).", "HSE06+SOC single point (24 atoms, 12 k-points): 4.9 min on 32 vCPUs (Intel Xeon).", "Together these used 3.9 vCPU-hours."]}}